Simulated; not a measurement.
{"formula": "Ag3CrF6", "space_group": "R-3c", "property": "relaxed structure and formation energy", "method": {"name": "r²SCAN+U (U = 1 eV on Cr)", "program": "dft", "known_error": "On oxides and halides with a U in our tests, it missed measured formation enthalpies by 0.03 eV per atom and volumes by 1% on average. Its competing phases and elements may have used any of our builds. Put on one zero, their energies agreed within 0.13 meV per atom in nine of ten, but about one magnetic run in fifty ended in another state."}, "notes": ["A learned potential took the relaxation's first steps, and DFT finished it. No distortion of lower symmetry was looked for, except any that an order of spins or orbitals brings, so the crystal may be unstable against one.", "The hull is built from a list of measured and predicted phases of these elements, in the same method. Most of those were relaxed by a learned potential and then loosely by DFT, which in a few left the potential's cell as it was.", "The energies of the metals with a U, and of O₂, F₂ and Cl₂, each have a shift that is fitted to measured formation enthalpies.", "In our tests on fluorides of Cr and Co, the method favoured the metal's higher valence by about 0.2 eV per metal atom, which bears on the energy above the hull.", "The formation energy is relative to fcc Ag, Cr's fitted energy and F₂'s fitted energy.", "In our tests on five chlorides and bromides, the gap in r²SCAN with a U was up to 1.5 eV too narrow. We have tested no fluoride, whose gap may be several eV too narrow.", "r²SCAN+U can choose the wrong magnetic order, or give one to a crystal that really has none."], "caution": "Some of these results are doubtful; see the notes after them.", "values": {"formation_energy_eV_per_atom": -1.924, "energy_above_hull_meV_per_atom": 26, "band_gap_eV": 1.99, "gap_is_direct": true, "least_direct_gap_eV": 1.99, "density_g_per_cm3": 5.6, "volume_Å3_per_atom": 14.51, "magnetic_order": "ferromagnetic", "kind_of_order_is_decided_in_this_method": false, "net_moment_μB_per_formula_unit": 3.0, "dimensions_of_bonding": 3, "is_polar": false, "nearest_neighbours_Å": {"Cr–F": 1.92, "Ag–F": 2.44}, "neighbours": {"Ag": "8 F (2 at 2.44, 4 at 2.51 and 2 at 2.90 Å)", "Cr": "6 F at 1.92 Å [CrF₆ octahedron]", "F": "1 Cr at 1.92 Å and 4 Ag (1 at 2.44, 2 at 2.51 and 1 at 2.90 Å)"}, "shortest_distances_of_other_pairs_Å": {"Ag–Cr": 3.25, "Ag–Ag": 3.62}, "lowest_mixture_of_other_formulas": [{"formula": "Ag2CrF5", "space_group": "C2/c", "share_of_atoms": 0.8, "formation_energy_eV_per_atom": -2.145, "structure_is_from": "Alexandria"}, {"formula": "AgF", "space_group": "P6_3/mmc", "share_of_atoms": 0.2, "formation_energy_eV_per_atom": -1.169, "structure_is_from": "our own calculations"}], "energy_above_that_mixture_meV_per_atom": 26}, "structure": {"cell": {"a": 9.554, "c": 11.011}, "sites": [["Ag", "18e", 0.3476, 0, 0.25], ["Cr", "6b", 0, 0, 0], ["F", "36f", 0.0312, 0.1807, 0.4038]], "relaxed_in": "r²SCAN+U (U = 1 eV on Cr)", "before_relaxation": {"source": "a calculated one from the Alexandria database", "space_group": "R-3c", "cell": {"a": 9.87, "c": 11.762}, "sites": [["Ag", "18e", 0.316, 0, 0.25], ["Cr", "6b", 0, 0, 0], ["F", "36f", 0.0609, 0.1873, 0.4085]]}}, "notes_on_the_results": {"notes": ["The lowest orders that were compared lie within 1 meV per magnetic atom of each other, so in this method the crystal would order only below about 10 K, if at all, unless other pairs of spins couple more strongly.", "Through its 8 F, Ag shares faces with 4 Ag and 2 Cr, edges with 4 Ag, and corners with 4 Ag and 2 Cr. Through its 6 F, Cr shares faces with 6 Ag, and corners with 6 Ag.", "The AgF in the mixture lies 20 meV per atom below a measured form, which is in space group Fm-3m (COD 9008598).", "Learned potentials relaxed some other structures of this formula and put them higher, and DFT didn't calculate them. The nearest is in space group Fm-3m, and is estimated to lie about 90 meV per atom higher.", "The relaxed crystal is itself among the listed phases, one from Alexandria.", "The magnetic order is undecided, since the lowest states are too close to rank with confidence.", "The gap depends on the order: in r²SCAN+U and on the same k-points, another state, with opposed spins and no net moment, has a gap that is 0.06 eV wider.", "Occupations of the d shells' natural orbitals, out of 1 for each spin, with U = 1 eV on Cr: Cr, majority 0.98 × 2, 0.97, 0.25 × 2 and minority 0.20 × 2, 0.09 × 3.", "The band gap is direct, at Γ. Both edges of the gap belong to the majority spin."]}, "run_times": {"relaxation_and_ground_state": ["The learned potential PET-OMat, first guess at the structure, which DFT may not use (20 atoms): 10 s on 4 vCPUs (AMD EPYC).", "r²SCAN+U single point, 5 runs: from 11 s (20 atoms, 32 k-points, light settings) to 40 s (40 atoms, 16 k-points, spin-polarised, light settings) on 4 vCPUs (AMD EPYC), summing to 1.8 min.", "r²SCAN+U single point, 6 runs (spin-polarised): from 13 s (20 atoms, 128 k-points) to 96 s (40 atoms, 64 k-points) on 16 vCPUs (AMD EPYC), summing to 2.9 min.", "r²SCAN+U relaxation, 2 runs (20 atoms, 32 k-points, spin-polarised): 12 s (2 steps) and 15 s (8 steps) on 16 vCPUs (AMD EPYC).", "r²SCAN+U single point with band energies, 2 runs (20 atoms, 128 k-points, spin-polarised): 13 s (bands at 3 k-points) and 19 s (bands at 43 k-points) on 16 vCPUs (AMD EPYC).", "Together these used 70 vCPU-minutes."]}}